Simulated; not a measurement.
{"material": "NiSb on Ga₂AsSb(001)", "family": "semiconductors under one contact", "design": {"semiconductor": "Ga2AsSb", "face": "(001)", "contact": "NiSb"}, "name": "NiSb on Ga₂AsSb(001)", "semiconductor": "Ga2AsSb", "semiconductor_face": "(001)", "contact": "NiSb", "contact_structure": "NiAs type", "contact_space_group": "P6_3/mmc", "spin": "none, so any magnetic order is left out", "terminating_element": null, "segregated_element": null, "method": "Periodic cells of alternating semiconductor and contact, each with two interfaces and its own orientation of the contact, which takes the strain. The learned potential PET-MAD chose each cell's endings and arrangement. Our DFT code then relaxed all but the semiconductor's middle in r²SCAN (PAW, 480 eV). A barrier joins r²SCAN's Fermi level to the bulk's HSE06 band edges through the electrostatic potential in that middle, with spin–orbit coupling in the valence edge. It and the interface energy are means of the cell's two interfaces. The interface energy is against the bulk semiconductor and the strained contact, whose strain energy is the learned potential's, at the chemical potentials given, which are in the middle of any range that is left free, and against the pure element for any added atoms. That with no reservoir has each cell at the potentials that favour it least, of those that the two crystals allow with the difference between the two mixed elements held as given. A relaxation has settled once its forces are under 0.12 eV/Å and the next step promises under 0.03 eV, or once they are under 0.35 eV/Å and two steps have gained under 0.03 eV.", "check_against_measurements": {"summary": "The calculated electron barriers were compared with 84 published values, for cleanly laid metals and a few silicides on 16 semiconductors, and their difference between two semiconductors under one contact was 0.42 eV off (root mean square), or 0.38 eV without two partly finished cases. Diamond, SiC, GaN and ZnO were then set aside, as their barriers had been 0.6 to 1.2 eV off in separate checks of changing the contact, and on the other eleven it was 0.30 eV off, against 0.58 eV for predicting none, with barriers that were 0.16 eV too low on average, and nearly 0.4 eV on ZnS, ZnTe and CdTe. The difference between two contacts on one III–V crystal was worse than predicting none, and so was that between two nitrides or other such compounds on Si or Ge. On Ge, counting a later comparison, six of the seven contacts that were calculated under 0.35 eV measure 0.49 to 0.60. The ordered alloys, InAs, GaSb, AlSb, AlP, BP, BAs, BeTe, CdSe, the polar faces of CdS, compound contacts on any of these but Si and Ge, hole barriers, interface energies and the effect of changing the face are unchecked.", "properties": {"electron barrier": {"bar": "missed, with an error in a change of 0.42 eV, against a bar of 0.40 and 1.50 for predicting no change, once two partly finished cases are counted", "least_change_taken_as_resolved": "0.45 eV"}}, "failed": {"a barrier's change between two contacts on one III–V crystal": "an error in a change of 0.22 eV, against a bar of 0.40 and 0.17 for predicting no change", "a barrier's change between two nitrides or other such compounds on Si or Ge": "an error in a change of 0.36 eV, against a bar of 0.40 and 0.26 for predicting no change"}}, "notes": ["with one cell, the barrier is that of the arrangement found, and another search could give a different one", "arsenic's chemical potential is against its layers as r²SCAN relaxed them, which lie much further apart than in grey arsenic", "every interface is clean and at 0 K; the search lets the outer 3 to 4 Å of each crystal mix, which for a reactive metal can take up most or all of the contact, as that may be only 11 Å thick", "the search is short and can miss the lowest arrangement, and the barriers have no image lowering or band bending", "the k-mesh is shifted to leave out the zone's centre, so states at a band's very edge aren't sampled; a negative barrier means that the Fermi level lies in the band, and its size is rough", "VASP supplied the band edges' small steps from the k-mesh to the true extrema, and the spin–orbit shift", "the two mixed elements' chemical potentials differ as the energies of formation of GaAs and GaSb do, or as nearly as the contact allows", "Ga₂AsSb is an ordered crystal, which stands for the alloy with equal parts", "a parent compound's calculated gap is 0.2 to 0.4 eV too narrow, so this crystal's is probably narrower than the real alloy's"], "caution": "Some of these results are doubtful; see the notes after them.", "electron_barrier_eV": 0.2, "hole_barrier_eV": 0.22, "hse06_band_gap_eV": 0.41, "interface_energy_J_per_m2": 0.73, "interface_energy_with_no_reservoir_J_per_m2": 0.8, "values_are": "means over the cells", "cells_without_a_result": 0, "barrier_standard_error_eV": 0.14, "barrier_standard_error_is": "from the 0.14 eV by which such a contact's cells usually scatter", "chemical_potentials_against_the_elements_eV": {"Ga": -0.2, "As": -0.63, "Sb": -0.2, "Ni": -0.31}, "cells": [{"contact_face": "(10-11)", "contact_strains_percent": [0.2, -3.9], "area_angstrom2": 69.7, "formula": "As16Ga37Ni27Sb45", "electron_barrier_eV": 0.2, "hole_barrier_eV": 0.22, "interface_energy_J_per_m2": 0.73, "k_mesh": [4, 4, 1], "largest_force_eV_per_angstrom": 0.029, "relaxation_settled": true, "thickest_mixed_layer_angstrom": 0.4, "contact_atoms": 56, "contact_atoms_over_3.6_angstrom_from_the_semiconductors": 34, "structure_from_the_learned_potential": {"lattice_angstrom": [[8.351, 0.0, 0.0], [0.0, 8.351, 0.0], [0.966, 3.966, 39.464]], "species": ["Ni", "Ni", "Ni", "Sb", "Sb", "Sb", "Ni", "Ni", "Ni", "Sb", "Sb", "Sb", "Ni", "Ni", "Sb", "Sb", "Ni", "Sb", "Ga", "Ga", "Ga", "Ga", "Sb", "Sb", "Sb", "Sb", "Ga", "Ga", "Ga", "Ga", "As", "As", "As", "As", "Ga", "Ga", "Ga", "Ga", "Sb", "Sb", "Sb", "Sb", "Ga", "Ga", "Ga", "Ga", "As", "As", "As", "As", "Ga", "Ga", "Ga", "Ga", "Sb", "Sb", "Sb", "Sb", "Ga", "Ga", "Ga", "Ga", "As", "As", "As", "As", "Ga", "Ga", "Ga", "Ga", "Sb", "Sb", "Sb", "Sb", "Ga", "Ga", "Ga", "Ga", "As", "As", "As", "As", "Ga", "Ga", "Ga", "Ga", "Sb", "Ni", "Sb", "Ni", "Ni", "Ga", "Sb", "Sb", "Sb", "Ni", "Ni", "Ni", "Sb", "Sb", "Sb", "Ni", "Ni", "Ni", "Sb", "Sb", "Sb", "Ni", "Ni", "Ni", "Sb", "Sb", "Sb", "Ni", "Ni", "Ni", "Sb", "Sb", "Sb", "Ni", "Ni", "Ni", "Sb", "Sb", "Sb"], "cartesian_positions_angstrom": [[8.211, 0.29, -16.891], [5.411, 3.054, -16.884], [2.627, 5.859, -16.864], [7.944, 2.82, -16.694], [5.183, 5.615, -16.662], [2.384, 0.025, -16.521], [1.188, 4.394, -15.502], [6.776, 7.223, -15.457], [3.938, 1.644, -15.352], [0.05, 0.404, -14.282], [5.491, 3.318, -14.247], [2.833, 5.884, -14.173], [7.979, 2.886, -14.14], [5.342, 5.765, -14.07], [7.862, 5.426, -13.823], [2.199, 2.761, -13.798], [2.504, 0.099, -13.743], [5.087, 8.266, -13.693], [6.638, 1.762, -12.227], [2.0, 7.062, -11.8], [5.887, 6.256, -11.802], [2.354, 1.364, -11.543], [8.189, 6.384, -10.384], [4.518, 2.074, -10.305], [0.118, 2.012, -10.297], [3.933, 6.287, -10.122], [0.014, 4.218, -8.796], [4.139, 4.108, -8.663], [4.253, 0.061, -8.623], [8.308, 0.003, -8.614], [6.276, 8.35, -7.211], [6.278, 4.19, -7.345], [2.1, 0.017, -7.303], [2.052, 4.162, -7.308], [6.267, 6.242, -5.9], [6.27, 2.123, -5.906], [2.09, 6.274, -5.924], [2.075, 2.084, -5.909], [8.351, 6.264, -4.326], [0.0, 2.088, -4.326], [4.176, 6.264, -4.326], [4.176, 2.088, -4.326], [0.0, 0.0, -2.748], [0.0, 4.176, -2.748], [4.176, 0.0, -2.748], [4.176, 4.176, -2.748], [6.264, 8.351, -1.374], [6.264, 4.176, -1.374], [2.088, 0.0, -1.374], [2.088, 4.176, -1.374], [6.264, 6.264, 0.0], [6.264, 2.088, 0.0], [2.088, 6.264, 0.0], [2.088, 2.088, 0.0], [8.351, 6.264, 1.579], [0.0, 2.088, 1.579], [4.176, 6.264, 1.579], [4.176, 2.088, 1.579], [0.0, 0.0, 3.158], [0.0, 4.176, 3.158], [4.176, 0.0, 3.158], [4.176, 4.176, 3.158], [6.264, 8.351, 4.531], [6.264, 4.176, 4.531], [2.088, 0.0, 4.531], [2.088, 4.176, 4.531], [6.295, 6.261, 5.893], [6.261, 2.088, 5.926], [2.054, 6.255, 5.907], [2.093, 2.102, 5.92], [4.185, 6.236, 7.402], [4.174, 2.086, 7.515], [0.005, 2.123, 7.525], [8.338, 6.251, 7.547], [4.12, 8.268, 9.0], [4.201, 4.23, 9.052], [0.03, 0.031, 9.089], [8.331, 4.17, 9.194], [6.202, 0.091, 10.35], [2.17, 4.111, 10.472], [2.105, 8.144, 10.469], [6.189, 4.253, 10.609], [2.767, 1.915, 11.526], [5.452, 2.086, 11.721], [6.256, 6.494, 11.857], [2.319, 6.008, 12.126], [4.173, 7.515, 13.666], [4.006, 1.758, 13.712], [1.326, 2.096, 13.747], [6.664, 7.253, 14.042], [1.215, 4.641, 14.089], [7.111, 4.936, 14.165], [6.558, 1.437, 14.139], [0.767, 7.123, 14.183], [3.713, 4.225, 14.224], [2.415, 0.332, 15.291], [8.0, 3.111, 15.377], [5.191, 5.849, 15.432], [4.041, 1.891, 16.458], [6.803, 7.443, 16.628], [1.24, 4.682, 16.636], [6.566, 1.652, 16.796], [1.008, 7.225, 16.846], [3.768, 4.413, 16.846], [0.77, 1.403, 17.063], [3.528, 6.993, 17.048], [6.328, 4.194, 17.073], [5.114, 0.226, 18.25], [7.918, 5.776, 18.305], [2.354, 2.969, 18.26], [1.156, 7.368, 19.476], [3.927, 4.57, 19.475], [6.711, 1.801, 19.447], [3.692, 7.125, 19.697], [6.471, 4.334, 19.726], [0.91, 1.556, 19.702], [3.458, 1.32, 19.946], [6.223, 6.881, 19.944], [0.671, 4.093, 19.96], [7.806, 0.129, 21.127], [2.279, 5.669, 21.151], [5.026, 2.91, 21.163], [3.853, 7.26, 22.332], [6.602, 4.493, 22.375], [1.04, 1.7, 22.352]]}, "structure_relaxed_in_r2scan": {"lattice_angstrom": [[8.351, 0.0, 0.0], [0.0, 8.351, 0.0], [0.928, 3.945, 39.508]], "species": ["Ni", "Ni", "Ni", "Sb", "Sb", "Sb", "Ni", "Ni", "Ni", "Sb", "Sb", "Sb", "Ni", "Ni", "Sb", "Sb", "Ni", "Sb", "Ga", "Ga", "Ga", "Ga", "Sb", "Sb", "Sb", "Sb", "Ga", "Ga", "Ga", "Ga", "As", "As", "As", "As", "Ga", "Ga", "Ga", "Ga", "Sb", "Sb", "Sb", "Sb", "Ga", "Ga", "Ga", "Ga", "As", "As", "As", "As", "Ga", "Ga", "Ga", "Ga", "Sb", "Sb", "Sb", "Sb", "Ga", "Ga", "Ga", "Ga", "As", "As", "As", "As", "Ga", "Ga", "Ga", "Ga", "Sb", "Sb", "Sb", "Sb", "Ga", "Ga", "Ga", "Ga", "As", "As", "As", "As", "Ga", "Ga", "Ga", "Ga", "Sb", "Ni", "Sb", "Ni", "Ni", "Ga", "Sb", "Sb", "Sb", "Ni", "Ni", "Ni", "Sb", "Sb", "Sb", "Ni", "Ni", "Ni", "Sb", "Sb", "Sb", "Ni", "Ni", "Ni", "Sb", "Sb", "Sb", "Ni", "Ni", "Ni", "Sb", "Sb", "Sb", "Ni", "Ni", "Ni", "Sb", "Sb", "Sb"], "cartesian_positions_angstrom": [[8.242, 0.298, -16.914], [5.431, 3.059, -16.901], [2.644, 5.88, -16.87], [7.964, 2.829, -16.721], [5.197, 5.62, -16.68], [2.409, 0.036, -16.54], [1.201, 4.392, -15.53], [6.778, 7.224, -15.465], [3.917, 1.65, -15.344], [0.044, 0.389, -14.298], [5.466, 3.309, -14.235], [2.819, 5.864, -14.149], [7.966, 2.883, -14.182], [5.342, 5.77, -14.083], [7.887, 5.415, -13.869], [2.172, 2.76, -13.777], [2.52, 0.088, -13.761], [5.123, 8.29, -13.707], [6.623, 1.813, -12.196], [2.0, 7.065, -11.786], [5.888, 6.223, -11.799], [2.351, 1.324, -11.527], [8.189, 6.392, -10.372], [4.512, 2.078, -10.303], [0.118, 2.004, -10.282], [3.93, 6.285, -10.114], [0.009, 4.218, -8.808], [4.124, 4.105, -8.67], [4.258, 0.062, -8.621], [8.301, 0.002, -8.6], [6.273, 8.35, -7.194], [6.273, 4.19, -7.355], [2.1, 0.018, -7.297], [2.043, 4.159, -7.309], [6.268, 6.234, -5.899], [6.27, 2.127, -5.908], [2.09, 6.274, -5.927], [2.071, 2.081, -5.91], [8.351, 6.264, -4.326], [0.0, 2.088, -4.326], [4.176, 6.264, -4.326], [4.176, 2.088, -4.326], [0.0, 0.0, -2.748], [0.0, 4.176, -2.748], [4.176, 0.0, -2.748], [4.176, 4.176, -2.748], [6.264, 8.351, -1.374], [6.264, 4.176, -1.374], [2.088, 0.0, -1.374], [2.088, 4.176, -1.374], [6.264, 6.264, 0.0], [6.264, 2.088, 0.0], [2.088, 6.264, 0.0], [2.088, 2.088, 0.0], [8.351, 6.264, 1.579], [0.0, 2.088, 1.579], [4.176, 6.264, 1.579], [4.176, 2.088, 1.579], [0.0, 0.0, 3.158], [0.0, 4.176, 3.158], [4.176, 0.0, 3.158], [4.176, 4.176, 3.158], [6.264, 8.351, 4.531], [6.264, 4.176, 4.531], [2.088, 0.0, 4.531], [2.088, 4.176, 4.531], [6.302, 6.259, 5.891], [6.265, 2.085, 5.926], [2.051, 6.252, 5.913], [2.093, 2.107, 5.919], [4.19, 6.238, 7.394], [4.175, 2.09, 7.504], [0.01, 2.129, 7.524], [8.336, 6.247, 7.558], [4.124, 8.273, 8.988], [4.218, 4.231, 9.043], [0.04, 0.036, 9.087], [8.32, 4.167, 9.206], [6.212, 0.112, 10.327], [2.177, 4.115, 10.446], [2.113, 8.128, 10.463], [6.189, 4.264, 10.623], [2.782, 1.91, 11.504], [5.441, 2.086, 11.724], [6.28, 6.534, 11.863], [2.292, 5.991, 12.13], [4.16, 7.494, 13.697], [4.017, 1.752, 13.733], [1.351, 2.131, 13.728], [6.662, 7.256, 14.063], [1.216, 4.667, 14.137], [7.092, 4.93, 14.182], [6.569, 1.452, 14.119], [0.776, 7.15, 14.155], [3.734, 4.252, 14.204], [2.411, 0.361, 15.285], [8.015, 3.104, 15.371], [5.18, 5.868, 15.466], [4.032, 1.878, 16.47], [6.799, 7.44, 16.637], [1.236, 4.673, 16.653], [6.565, 1.651, 16.788], [1.0, 7.226, 16.835], [3.767, 4.398, 16.853], [0.78, 1.416, 17.049], [3.515, 6.994, 17.06], [6.325, 4.199, 17.077], [5.1, 0.221, 18.254], [7.911, 5.769, 18.32], [2.365, 2.954, 18.291], [1.144, 7.35, 19.488], [3.92, 4.554, 19.484], [6.694, 1.785, 19.456], [3.683, 7.115, 19.722], [6.456, 4.325, 19.734], [0.896, 1.538, 19.698], [3.454, 1.314, 19.973], [6.224, 6.878, 19.953], [0.666, 4.086, 19.978], [7.787, 0.125, 21.14], [2.273, 5.656, 21.162], [5.029, 2.898, 21.184], [3.829, 7.246, 22.37], [6.589, 4.482, 22.405], [1.014, 1.684, 22.372]]}}], "notes_on_the_results": {"notes": ["the search could add or remove atoms at the chemical potentials given, as if from a reservoir, and the interface energy includes what that gained; had the two crystals been their only source, with pure elements left over or the alloy's proportions shifted, the same cells would give 0.80 J/m², or less if those elements reacted in turn", "along (001) this ordered alloy is a stack of pure planes, and the search tried only three of each face's four endings, so which parent compound's layer meets the contact, and a surplus of up to a plane, may come from that limit or from only a slight preference"]}, "run_times": ["structure search with the learned potential PET-MAD (125 atoms): 681 s on 16 vCPUs (AMD EPYC).", "r²SCAN relaxation in our DFT code (125 atoms): 209 s on 16 vCPUs (AMD EPYC).", "r²SCAN single point in our DFT code (125 atoms): 820 s on 16 vCPUs (AMD EPYC)."]}